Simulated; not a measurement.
{"series": "Knocking atoms off Si(111), with one H on each top Si atom, then modified (H replaced by I: 1 in the cell, or 0.9 per nm²), along the normal", "what_changes": "the kicked atoms", "about": "These values are gathered from the members' own records, and the series may have further members that aren't given here. A pair of members is compared in the methods that have both. The methods disagree on it if two put it in opposite orders, each by more than any stated margin, and it's otherwise too close to tell if one is within that margin. Signs are counted likewise. A percentage is null where the mean size is within the margin. Agreement between methods doesn't show that they're right.", "quantities": [{"quantity": "the least kick that takes it off, in eV", "methods_and_checks": ["Molecular dynamics in r²SCAN in VASP, on few k-points, with each threshold found to within 3%. Where surfaces are compared, each has one site, chosen for its few bonds to the host, and beside a foreign atom if any is. It needn't be the easiest site. A group's atoms all get the same velocity, and the threshold for a recoil of just one of them could be quite different. A sample was searched again in other functionals. Three thresholds in r²SCAN were checked against electron-beam damage. A threshold's largest part is the energy to free an atom, which was checked by 24 elements' cohesive energies, without zero-point or spin–orbit terms. In r²SCAN those are a mean of 0.36 eV (6%) off, and the differences between elements 0.51 eV (25%), of which 94% have the right sign. The three thresholds meet the marks that were set beforehand, but those differences miss theirs, of 20%, so a comparison between elemental solids is rough."], "members": [{"member": "I from atom 71, with 1 bond to Si", "r²SCAN": 4.09}, {"member": "SiI from atom 61, with 3 bonds to Si", "note": "A weaker kick tears the group apart, so this doesn't show how strongly its leading atom is held. Its own record lists doubts.", "r²SCAN": 30.0}]}, {"quantity": "the frozen removal energy, in eV", "methods_and_checks": ["In VASP, on few k-points. The energy to take the kicked atoms far away with every atom frozen, theirs and the slab's, as single points on the r²SCAN structure. The slab and the free atoms are each neutral, and each the lowest that a few starting spins led to. The other methods start from r²SCAN's electronic states, and only rVV10 has long-range dispersion. Nothing relaxes, so it's more than a desorption energy. It can't be measured."], "members": [{"member": "I from atom 71, with 1 bond to Si", "r²SCAN": 3.1, "r²SCAN+rVV10": 3.27, "PBEsol": 3.34, "RPBE": 2.78, "HSE06": 3.08}, {"member": "SiI from atom 61, with 3 bonds to Si", "note": "Its own record lists doubts.", "r²SCAN": 6.33, "r²SCAN+rVV10": 6.62, "PBEsol": 6.18, "RPBE": 5.32, "HSE06": 6.45}], "agreement": {"margin": 0.1, "all methods": {"on_each_member's_sign": {"agree": 2, "disagree": 0}, "on_each_pair's_order": {"agree": 1, "disagree": 0}}, "r²SCAN+rVV10 against r²SCAN": {"on_each_member's_sign": {"agree": 2, "disagree": 0}, "on_each_pair's_order": {"agree": 1, "disagree": 0}, "mean_difference": 0.23, "mean_absolute_difference_as_percent_of_the_mean_size": 4.9, "mean_absolute_difference_in_changes_between_members_as_percent_of_their_mean_size": 3.7}, "PBEsol against r²SCAN": {"on_each_member's_sign": {"agree": 2, "disagree": 0}, "on_each_pair's_order": {"agree": 1, "disagree": 0}, "mean_difference": 0.045, "mean_absolute_difference_as_percent_of_the_mean_size": 4.1, "mean_absolute_difference_in_changes_between_members_as_percent_of_their_mean_size": 12.1}, "RPBE against r²SCAN": {"on_each_member's_sign": {"agree": 2, "disagree": 0}, "on_each_pair's_order": {"agree": 1, "disagree": 0}, "mean_difference": -0.665, "mean_absolute_difference_as_percent_of_the_mean_size": 14.1, "mean_absolute_difference_in_changes_between_members_as_percent_of_their_mean_size": 21.4}, "HSE06 against r²SCAN": {"on_each_member's_sign": {"agree": 2, "disagree": 0}, "on_each_pair's_order": {"agree": 1, "disagree": 0}, "mean_difference": 0.05, "mean_absolute_difference_as_percent_of_the_mean_size": 1.5, "mean_absolute_difference_in_changes_between_members_as_percent_of_their_mean_size": 4.3}}}]}